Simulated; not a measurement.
{"formula": "Li2CdSnS4", "space_group": "Pmn2_1", "property": "lattice thermal conductivity", "of": {"temperature_K": 600}, "method": {"name": "the phonons' Boltzmann equation with three-phonon, four-phonon and isotope scattering, and wave-like tunnelling between branches, on forces from r²SCAN", "program": "The DFT code, phono3py 4.13 and FourPhonon 1.3, with our own scripts for the force constants", "known_error": "In our tests near 300 K, some in PBEsol, crystals that were too anharmonic for this method or had imaginary modes came out at 0.3 to 4 times the measured value."}, "notes": ["An element's sites are numbered in the order in which the structure lists them.", "Wavevectors q are in the reciprocal axes of the conventional cell.", "The values leave out spin–orbit coupling.", "The remaining notes are on the crystal's structure and ground state.", "The gap in r²SCAN is typically 20 to 30% too narrow, by our tests."], "caution": "Some of these results are doubtful; see the notes after them.", "values": {"conductivity_W_per_m_K": null}, "structure": {"cell": {"a": 8, "b": 6.988, "c": 6.536}, "sites": [["Li", "4b", 0.2482, 0.1684, 0], ["Cd", "2a", 0, 0.3419, 0.5], ["Sn", "2a", 0, 0.6698, 0.9977], ["S", "2a", 0, 0.3424, 0.1089], ["S", "2a", 0, 0.6847, 0.63], ["S", "4b", 0.2408, 0.8375, 0.1257]], "relaxed_in": "r²SCAN", "starting_structure": "a measured one from the Crystallography Open Database"}, "ground_state": {"method": "r²SCAN", "program": "dft", "energy_above_hull_meV_per_atom": 0, "magnetic_order": "none"}, "notes_on_the_results": {"notes": ["The conductivity isn't settled, since in displacements as large as thermal motion's at 600 K the cubic forces are 30.5% of the harmonic ones, and we trust force constants of the lattice at rest only up to 30%. Its phonons' widths are on average 4.0% of their frequencies. The fitted force constants give no imaginary phonon.", "The solution itself came to 2.44 W/(m K), as a mean over directions. That and the figures below may be far off, and count as no values. In our tests, crystals that were too anharmonic mostly came out at 0.4 to 0.9 times their measured conductivities, but CuI at 4 times. The force constants were fitted to the forces in 86 randomly displaced supercells, with Born charges found by perturbation theory with r²SCAN.", "By direction, the solution came to 3.32 W/(m K) along a, 1.49 along b and 2.50 along c.", "The heat capacity is 1.76 MJ/(m³ K). In displacements as large as classical thermal motion's, the cubic forces are 31% of the harmonic ones. The strongest bonds set that figure, which says little of a loosely held atom. Over all the modes, most of which carry little heat, the phonons' widths are on average 4.0% of their frequencies, and would be 1.7% without four-phonon scattering. Four-phonon collisions make 22% of the scattering of those that carry the heat.", "Half of the heat is carried by phonons below 35 cm⁻¹, and nine tenths below 101, in a spectrum that reaches 417 and whose widest gap runs from 266 to 316. Half is carried by free paths of over 37 nm, in modes that hold 0.77% of the heat capacity. Half is carried by phonons that are faster than 1.9 km/s, and half by those that live longer than 18 ps. These medians follow whichever modes still carry the heat, so more scattering can raise them. Those figures are of the mean over directions. In the worst one, half of the heat is carried by modes that hold 0.23% of the heat capacity, and the carriers' velocities have a median component that way of 1.4 km/s, and their lifetimes a median of 22 ps. In the best, those are 0.91%, 1.6 km/s and 14 ps.", "By frequency, in steps of 20 cm⁻¹ from zero, the shares of the heat are 16, 43, 21, 6, 3, 3, 2 and 2%, with 3% above 160. By branch, counted from the lowest at each wavevector, the first 6 carry 27, 29, 18, 4, 3 and 3%, and the other 42 together 15%.", "These are the 8 modes with the largest shares of the heat on this mesh of 441 wavevectors, each with its number of equivalent wavevectors, its frequency, speed and lifetime, and their joint share: branch 3 at q = (1/7, 0, 0), ×2, 28 cm⁻¹, 4.5 km/s, 36 ps, 2.9%; branch 3 at q = (0, 0, 1/9), ×2, 28 cm⁻¹, 4.6 km/s, 33 ps, 2.6%; branch 2 at q = (1/7, 1/7, 1/9), ×8, 24 cm⁻¹, 2.3 km/s, 37 ps, 2.5%; branch 1 at q = (1/7, 0, 0), ×2, 13 cm⁻¹, 2.2 km/s, 130 ps, 2.5%; branch 1 at q = (1/7, 0, 1/9), ×4, 17 cm⁻¹, 2.1 km/s, 79 ps, 2.4%; branch 2 at q = (1/7, 0, 1/9), ×4, 22 cm⁻¹, 2.8 km/s, 42 ps, 2.2%; branch 3 at q = (1/7, 0, 1/9), ×4, 35 cm⁻¹, 4.0 km/s, 20 ps, 2.1%; branch 2 at q = (0, 0, 1/9), ×2, 11 cm⁻¹, 1.9 km/s, 150 ps, 2.0%. The modes nearest Γ also stand for the longer waves that the mesh misses, so their shares, and those of the lowest frequencies, depend on the mesh. The four-phonon rates are sampled at random, so the lifetime and share of a mode that is scattered mostly that way can be far off.", "It would be 30% higher without four-phonon scattering, 1% higher with one isotope of each element, and the same by relaxation times, which treat every collision as resisting the flow. Tunnelling between modes gives 7% of it, or 0.16 W/(m K), which is left out of the shares of the heat above. Our own correction for the longest sound waves, which phono3py's mesh samples poorly, gives 14% of the conductivity. In grains of 100 nm, whose walls scatter every phonon, it is 1.66 W/(m K), or 68% as much. That includes 0.16 W/(m K) of tunnelling, which was calculated again with the walls' scattering added to the modes' widths. Of the heat in those grains, tunnelling aside, half is carried below 42 cm⁻¹ and nine tenths below 124, and the lowest three branches carry 63%. With tunnelling, the conductivity within such a grain is 2.40 W/(m K) along a, 0.96 along b and 1.62 along c. Tunnelling isn't calculated again for the mean values without four-phonon scattering and with one isotope of each element, but is held at 0.16 W/(m K).", "By the fitted force constants, the lowest optical mode at Γ is 43 cm⁻¹, moving the atoms mostly along a, with 55% of its kinetic energy on Cd, 27% on Sn and 17% on S (17% on S3); and the lowest mode of the waves that double the cell, at q = (0, 1/2, 0), is 33 cm⁻¹, moving the atoms mostly along a, with 43% of its kinetic energy on Cd, 32% on Sn and 24% on S (17% on S3). Under 40 cm⁻¹ the fit can be off by tens of cm⁻¹, and can hide a weak instability. A mode can be low because its atoms are heavy, so these shares needn't show which atom is held most loosely.", "A separate calculation of its harmonic spectrum, by frozen waves, found no imaginary mode at its own wavevectors."]}, "run_times": {"this_property": ["Drawing of randomly displaced supercells: 2 s on 4 vCPUs (AMD EPYC).", "r²SCAN single point, 90 runs: from 6 s (80 atoms, 3 k-points) to 32 s (80 atoms, 12 k-points) on 16 vCPUs (AMD EPYC), summing to 21 min.", "r²SCAN DFPT permittivity and Born charges with their ground state (16 atoms, 48 k-points, further k-points of its own for the field's response): 51 s on 16 vCPUs (AMD EPYC).", "phono3py and FourPhonon, phonon Boltzmann transport with three-phonon scattering and randomly sampled four-phonon processes, after a fit of force constants to given forces (16 atoms, 441 three-phonon q-points): 3.7 min on 16 vCPUs (AMD EPYC).", "Together these used 6.7 vCPU-hours."]}}